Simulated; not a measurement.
{"formula": "ZrCuIn", "space_group": "F-43m", "property": "relaxed structure and formation energy", "method": {"name": "r²SCAN", "program": "dft", "known_error": "On alloys and other crystals with few anions or none in our tests, it missed measured formation enthalpies by 0.05 eV per atom and volumes by 1.5% on average. Its competing phases and elements may have used any of our builds. Put on one zero, their energies agreed within 0.13 meV per atom in nine of ten, but about one magnetic run in fifty ended in another state."}, "notes": ["A learned potential took the relaxation's first steps, and DFT finished it. No distortion of lower symmetry was looked for, except any that an order of spins or orbitals brings, so the crystal may be unstable against one.", "The hull is built from a list of measured and predicted phases of these elements, in the same method. Most of those were relaxed by a learned potential and then loosely by DFT, which in a few left the potential's cell as it was.", "In our tests the cohesive energies of 22 transition metals missed by 0.4 eV per atom on average, and a compound carries its elements' errors in proportion.", "The formation energy is relative to ω-Zr (lower in r²SCAN than its usual form), fcc Cu and tetragonal In."], "caution": "Some of these results are doubtful; see the notes after them.", "structure": {"cell": {"a": 6.201}, "sites": [["Zr", "4a", 0, 0, 0], ["Cu", "4c", 0.25, 0.25, 0.25], ["In", "4b", 0.5, 0.5, 0.5]], "relaxed_in": "r²SCAN", "before_relaxation": {"source": "a calculated one from the Alexandria database", "space_group": "F-43m", "cell": {"a": 6.25}, "sites": [["Zr", "4a", 0, 0, 0], ["Cu", "4c", 0.25, 0.25, 0.25], ["In", "4b", 0.5, 0.5, 0.5]]}}, "values": {"formation_energy_eV_per_atom": -0.331, "energy_above_hull_meV_per_atom": 6, "cohesive_energy_eV_per_atom": 4.33, "band_gap_eV": 0.0, "states_at_fermi_level_per_eV_per_atom": 0.04, "unenhanced_sommerfeld_coefficient_mJ_per_K2_per_mol_of_atoms": 0.09, "density_g_per_cm3": 7.51, "volume_Å3_per_atom": 19.87, "magnetic_order": "none", "dimensions_of_bonding": 3, "is_polar": false, "nearest_neighbours_Å": {"Cu–In": 2.69, "Zr–Cu": 2.69}, "neighbours": {"Zr": "4 Cu at 2.69 Å and 6 In at 3.10 Å", "Cu": "4 In at 2.69 Å and 4 Zr at 2.69 Å", "In": "4 Cu at 2.69 Å and 6 Zr at 3.10 Å"}, "lowest_mixture_of_other_formulas": [{"formula": "Cu2ZrIn", "space_group": "Fm-3m", "share_of_atoms": 0.444, "formation_energy_eV_per_atom": -0.281, "structure_is_from": "the Materials Project"}, {"formula": "Zr2In3", "space_group": "P4/m", "share_of_atoms": 0.278, "formation_energy_eV_per_atom": -0.42, "structure_is_from": "Alexandria"}, {"formula": "Zr2Cu2In", "space_group": "P4_2/mnm", "share_of_atoms": 0.278, "formation_energy_eV_per_atom": -0.344, "structure_is_from": "OQMD"}], "energy_above_that_mixture_meV_per_atom": 6}, "notes_on_the_results": {"notes": ["The states at the Fermi level are averaged over about 0.1 eV. Its bands overlap so little that this average may be what gives it most of them, so they and the Sommerfeld coefficient are only rough.", "Learned potentials relaxed some other structures of this formula and put them higher, and DFT didn't calculate them, so one may still be lower. The nearest are in space groups Cmcm, P6_3/mmc and Imma, and are estimated to lie about 30, 45 and 100 meV per atom higher.", "The relaxed crystal is itself among the listed phases, one built by analogy with a form of ZrAuIn.", "No lower state came from starting with parallel spins.", "Any gap is under 0.05 eV, as the valence and conduction bands touch or nearly do.", "Its bands, in r²SCAN, touch or overlap only slightly, and that functional can close a real gap."]}, "run_times": {"relaxation_and_ground_state": ["The learned potential PET-MAD, first guess at the structure, which DFT may not use (3 atoms): 13 s on 4 vCPUs (Intel Xeon).", "r²SCAN single point, 4 runs (3 atoms): from 4 s (8×8×8 k-mesh, light settings) to 7 s (8×8×8 k-mesh, spin-polarised, light settings) on 4 vCPUs (AMD EPYC), summing to 22 s.", "r²SCAN relaxation, 2 runs (3 atoms, 4 steps): 6 s (9×9×9 k-mesh) and 12 s (15×15×15 k-mesh) on 4 vCPUs (AMD EPYC).", "r²SCAN single point with band energies, 3 runs (3 atoms, 9×9×9 k-mesh): from 6 s (bands at 20 k-points) to 14 s (bands at 379 k-points) on 4 vCPUs (AMD EPYC), summing to 29 s.", "Together these used 5.5 vCPU-minutes."]}}